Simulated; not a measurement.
{"formula": "Na3RhH6", "space_group": "Pnma", "property": "band gap", "method": {"name": "HSE06, without phonons or spin–orbit coupling, but for the values that name the coupling", "program": "dft"}, "notes": ["If this gap lies between the filled and the empty d levels of Rh, excitations within that shell can absorb light far below it.", "HSE06's band edges were sought on its k-mesh, at points where the ground state's bands lie at or near their edges, and where its own levels pointed to a narrower gap. So a place that symmetry doesn't fix is usually taken from those bands, and is only rough.", "The change that spin–orbit coupling makes to the gap is from HSE06 made self-consistent with it.", "Coordinates of k are in the reciprocal axes of the conventional cell."], "values": {"band_gap_eV": 4.33, "gap_type": "indirect", "valence_top_at": "Γ", "conduction_bottom_at": "near k = (0.04, 0.44, 0.04)", "least_direct_gap_eV": 4.59, "least_direct_gap_at": "near k = (0.05, 0.41, 0.02)", "band_gap_with_spin_orbit_eV": 4.3, "least_direct_gap_with_spin_orbit_eV": 4.5}, "structure": {"cell": {"a": 9.262, "b": 5.199, "c": 9.531}, "sites": [["Na", "4c", 0.0448, 0.25, 0.1272], ["Na", "4c", 0.2183, 0.25, 0.7505], ["Na", "4c", 0.397, 0.25, 0.0326], ["Rh", "4c", 0.2215, 0.25, 0.3996], ["H", "4c", 0.1263, 0.25, 0.545], ["H", "4c", 0.3118, 0.25, 0.25], ["H", "8d", 0.1093, 0.0308, 0.3372], ["H", "8d", 0.1694, 0.5225, 0.9635]], "relaxed_in": "r²SCAN", "starting_structure": "a calculated one from the Materials Project"}, "ground_state": {"method": "r²SCAN", "program": "dft", "energy_above_hull_meV_per_atom": 0, "band_gap_eV": 3.48, "magnetic_order": "none"}, "notes_on_the_results": {"on_the_method": {"known_error": "In our tests on 13 compounds of Ru, Rh or Os without moments, to which it gave under 2.3 eV, HSE06's gap was always wider than the measured one, by 0.35 eV on average."}}, "run_times": {"this_property": ["HSE06 single point with band energies, 2 runs (40 atoms, bands at 6 k-points): 46 s (12 k-points) and 54 s (8 k-points) on 16 vCPUs (AMD EPYC).", "r²SCAN+SOC single point with band energies (40 atoms, 16 k-points, with a search for the band edges over many further k-points): 19 s on 16 vCPUs (AMD EPYC).", "HSE06+SOC single point with band energies (40 atoms, 8 k-points, bands at 4 k-points): 2.0 min on 32 vCPUs (AMD EPYC).", "Together these used 95 vCPU-minutes."]}}